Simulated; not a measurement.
{"title": "First ligand exchange, on hydroxylated α-Al₂O₃(0001), with 15.3 bridging OH per nm²: WCl₅ binds at O–H and loses Cl as HCl", "sort": "first ligand exchange", "process": "Steps of this sort occur in a precursor's half-cycle of atomic layer deposition. These molecules and this surface are one of many combinations that were calculated for comparison, and need not be a working process.", "equation": "O–H* + WCl₅ → O–WCl₄* + HCl", "notation": "A star marks what is bound to the surface.", "surface": "hydroxylated α-Al₂O₃(0001), with 15.3 bridging OH per nm²", "molecules": ["WCl₅, tungsten pentachloride", "HCl, hydrogen chloride"], "series": [{"series": "on several surfaces: WCl₅ binds at X–H and loses Cl as HCl", "what_changes": "the surface", "here": "hydroxylated α-Al₂O₃(0001), with 15.3 bridging OH per nm²"}, {"series": "on hydroxylated α-Al₂O₃(0001), with 15.3 bridging OH per nm²: MCl₅ binds at O–H and loses Cl as HCl", "what_changes": "the central atom M", "here": "W"}, {"series": "on hydroxylated α-Al₂O₃(0001), with 15.3 bridging OH per nm²: a precursor of W binds at O–H and loses Cl as HCl", "what_changes": "the rest of the precursor", "here": "WCl₅"}, {"series": "on hydroxylated α-Al₂O₃(0001), with 15.3 bridging OH per nm²: WCl₅ loses one Cl after another, the first as it arrives from the gas", "what_changes": "the number of ligands already lost", "here": 0}], "method": {"slab": "The slab was cut from the bulk crystal, with 4 Al–O₃–Al layers, of which the lowest is held. Each outer Al was replaced by three H. Its back is bare and relaxed. The cell has r²SCAN+rVV10's own lattice constants. For this record DFT relaxed all but the 35 held atoms of the slab's 154 (Al₄₉H₂₁O₈₄), in a periodic cell of 12.58 by 12.58 Å at 120° (1.37 nm²) that is 25 Å high.", "dft": "Plane-wave PAW DFT in our DFT code, with a cutoff of 540 eV (around which the plane waves fade out), the Γ point alone, Gaussian smearing of 0.01 eV and a dipole correction. Each gas is one molecule in a box, at the same cutoff. Structures were converged on r²SCAN+rVV10's own forces, to 0.03 eV/Å unless a doubt says otherwise, by our optimiser, in which a learned potential only chooses the next point. Each energy is then a single point with a search for lower electronic states, magnetic ones included. The values in HSE06-D3(BJ), rev-vdW-DF2 and RPBE are such single points on r²SCAN+rVV10's structures, and not those methods' own minima or saddles. RPBE has no dispersion term, so can put a state that dispersion binds, as it does a large adsorbed molecule, far too high.", "search": "Paths were searched with the potential PET-MAD (PET-MAD-S 1.6, learned from r²SCAN without spin), with D3(BJ) added. From 28 choices of reacting atoms it relaxed 199 poses with the bonds half made, tried to climb from 32 of them to saddles, and drove the bonds from 20 other starts, and found 27 paths, repeats included. The choices were of these sorts: at an OH bonded to two Al, with that group's own hydrogen; at an OH bonded to two Al, with the proton of a neighbour, an OH bonded to two Al; at an OH bonded to two Al, with that group's own hydrogen, from a start that also touches an OH bonded to two Al. A second learned potential made 168 further searches for saddles and relaxed 200 poses of the adsorbed gas. 5 of the lowest paths were then tried in DFT. The record gives one that runs downhill from the gas if there is one, and otherwise the lowest, preferring those without side reactions. Each saddle has a negative curvature in DFT, and was followed down on both sides. A lower path, or another reaction altogether, may exist. Any barrier between the gas and the path's start wasn't searched for in DFT.", "zero_point_terms": "They are harmonic, from the vibrations of 14 atoms at and around the reacting bonds, with all the others held. Each is for r²SCAN+rVV10's own states, and needn't suit a method whose value is between others.", "warnings": "The optimiser's points go through the program's interface for dynamics, which can warn of a trajectory's energy whenever the search jumps to an unrelated structure. A real change of electronic state at a given structure shows against its single point, and is then listed as a doubt."}, "known_errors": ["This sort of step missed our check against measurements. Against 4 measured apparent activation energies, of silanes with silica's OH and of water with Al–CH₃, with zero-point terms added, r²SCAN+rVV10 was off by 0.27 eV on average (31% of their mean size), and too low in 2. On the same structures the error was 0.26 eV (30%) in HSE06-D3(BJ), 0.28 eV (33%) in rev-vdW-DF2, 0.48 eV (56%) in RPBE. Of 5 differences over 0.3 eV between those cases, r²SCAN+rVV10 had the right sign in 3, and was off by 0.45 eV (55%) on average. One reference was measured in supercritical CO₂, and one is our slope through two measured rates. No barrier of a metal precursor, or on a nitride, was checked. As a rough test of energies, one molecule's ligand exchanges in r²SCAN+rVV10 released this share of a whole cycle's measured heat, which includes the film's condensation: 72% for Al₂O₃.", "In 97 random steps of this kind, searched with one potential, a second search with twice the tries found a path more than 0.1 eV lower, or one with no barrier, in 16, where barriers averaged 0.9 eV. Three slower ones hadn't ended, and neither search can find a mechanism that wasn't among its routes.", "On our structures, mostly of non-metals, VASP's single points repeated 133 of r²SCAN+rVV10's barriers to 0.008 eV on average (1% of their mean size), and 159 reaction energies to 0.012 eV (1%). A finer k-mesh moved such values by under 0.01 eV on average (under 1%), and by 0.17 eV at most.", "Energies are electronic ones, extrapolated to no smearing, with no zero-point, thermal or entropy terms and no spin–orbit coupling. They hold for this slab and coverage, and the slab's size wasn't varied for this case."], "reacting_bonds": {"site_and_mechanism": "at an OH bonded to two Al, with the proton of a neighbour, an OH bonded to two Al", "bonds_to_form": ["H144–Cl157", "W155–O128"], "bonds_to_break": ["O124–H144"], "pairs_that_the_search_drew_together": ["H151–O124"], "bonds_free_to_break_or_stay": ["W155–Cl157", "O128–H151"]}, "outcome": "One saddle was found on the path. After that the atoms had to be dragged into the product's bonding, and fell out of it when they were let go, so the path's end is no minimum. The path's largest rise is from intermediate 1 to the products apart.", "values": [{"quantity": "barrier, for a part of the step", "definition": "The energy of the saddle less that of the path's start.", "eV": {"r²SCAN+rVV10": 0.16, "HSE06-D3(BJ)": 0.16, "rev-vdW-DF2": 0.13, "RPBE": 0.13}, "agreement": "The slab's 3 methods with dispersion span 0.03 eV, or 19% of r²SCAN+rVV10's value.", "zero_point_term_to_add_eV": {"r²SCAN+rVV10": -0.09}}, {"quantity": "saddle's energy from the gas, for a part of the step", "definition": "The energy of the saddle less that of the reactants apart. It's negative where the saddle lies below the gas's level.", "eV": {"r²SCAN+rVV10": -1.35, "HSE06-D3(BJ)": -1.62, "rev-vdW-DF2": -1.25, "RPBE": -0.02}, "agreement": "The slab's 3 methods with dispersion agree on the sign, and span 0.37 eV, or 27% of r²SCAN+rVV10's value.", "zero_point_term_to_add_eV": {"r²SCAN+rVV10": -0.12}}, {"quantity": "largest rise", "definition": "Each method's own largest rise from one state to a later one, between the reactants and the products, among the states that it calculated. In r²SCAN+rVV10 it's from intermediate 1 to the products apart.", "eV": {"r²SCAN+rVV10": 0.89, "HSE06-D3(BJ)": 0.83, "rev-vdW-DF2": 0.85, "RPBE": 0.2}, "agreement": "The slab's 3 methods with dispersion span 0.06 eV, or 7% of r²SCAN+rVV10's value.", "zero_point_term_to_add_eV": {"r²SCAN+rVV10": -0.12}}, {"quantity": "adsorption energy", "definition": "The energy of the path's start less that of the reactants apart. It's negative where the gas binds. The value includes a change of the surface's own, in which Al100–O128 and Al109–O128 parted. Only places near the reacting sites were searched.", "eV": {"r²SCAN+rVV10": -1.5, "HSE06-D3(BJ)": -1.78, "rev-vdW-DF2": -1.39, "RPBE": -0.15}, "agreement": "The slab's 3 methods with dispersion agree on the sign, and span 0.39 eV, or 26% of r²SCAN+rVV10's value. RPBE, without dispersion, has the same sign as r²SCAN+rVV10.", "zero_point_term_to_add_eV": {"r²SCAN+rVV10": -0.03}}, {"quantity": "reaction energy", "definition": "The energy of the products apart less that of the reactants apart. It's negative where the step releases energy. The surface after was relaxed from this path's end, and may not be in its lowest form.", "eV": {"r²SCAN+rVV10": -1.22, "HSE06-D3(BJ)": -1.6, "rev-vdW-DF2": -1.13, "RPBE": -0.38}, "agreement": "The slab's 3 methods with dispersion agree on the sign, and span 0.47 eV, or 39% of r²SCAN+rVV10's value. RPBE, without dispersion, has the same sign as r²SCAN+rVV10.", "zero_point_term_to_add_eV": {"r²SCAN+rVV10": -0.13}}], "notes": ["Where two minima follow each other on the path, the saddle between them wasn't located. They can differ in conformation or in bonding.", "A separate search over sites and conformers found no product of this equation alone that lies more than 0.05 eV below this path's.", "No rate is given, since the barrier or the vibrations that were calculated don't support one."], "states": {"about": "All of these are r²SCAN+rVV10's, unless a key names another method. An atom's number is its place in the cell, and a bonded neighbour is any atom within about 1.3 times the sum of the covalent radii, which at a saddle can be a mere contact. Energies count from the surface before the step, with any arriving gas far away. An imaginary wavenumber is from DFT's curvature along a direction that the optimiser's model gave, so its size is a lower limit. Stiff vibrations are the harmonic ones above 1300 cm⁻¹, of the atoms around the reacting bonds alone. Atoms' moments are Hirshfeld's. A slab's gap and edges are those of the whole thin slab at its k-points, surface states and underside included, so they aren't the material's own. Where a molecule has no bound empty level, its LUMO is a state of its box. The dipole is the whole cell's, and is positive where its positive end is on top.", "in_order": [{"state": "the surface before the step", "is": "a minimum", "lengths_Å": {"O124–H144": 0.96, "H151–O124": 2.08, "O128–H151": 0.97}, "stiff_vibrations_per_cm": [3614, 3893], "bonded_neighbours_Å": {"O124": "H144 0.96, Al110 1.82, Al103 1.93", "O128": "H151 0.97, Al109 1.82, Al100 1.93", "H144": "O124 0.96", "H151": "O128 0.97"}, "bader_charges_e": {"O124": -1.44, "O128": -1.5, "H144": 0.57, "H151": 0.62}, "gap_eV": {"r²SCAN+rVV10": 5.0, "HSE06-D3(BJ)": 5.69}, "band_edges_from_the_vacuum_eV": {"r²SCAN+rVV10": {"highest_filled": -5.57, "lowest_empty": -0.57}, "HSE06-D3(BJ)": {"highest_filled": -6.32, "lowest_empty": -0.63}}, "dipole_e_Å": 0.84}, {"state": "the arriving gas", "is": "a molecule of WCl₅", "lengths_Å": {"W155–Cl157": 2.24}, "bonded_neighbours_Å": {"W155": "Cl160 2.23, Cl159 2.23, Cl157 2.24, Cl156 2.31, Cl158 2.31", "Cl157": "W155 2.24"}, "bader_charges_e": {"W155": 2.25, "Cl157": -0.43}, "moments_muB": {"molecule": 1.0, "W155": 0.74}, "homo_lumo_gap_eV": {"r²SCAN+rVV10": 0.53, "HSE06-D3(BJ)": 1.55}}, {"state": "the path's start", "is": "a minimum", "energy_eV": -1.5, "lengths_Å": {"H144–Cl157": 2.14, "W155–O128": 1.91, "O124–H144": 0.96, "H151–O124": 2.41, "W155–Cl157": 2.37, "O128–H151": 1.03}, "stiff_vibrations_per_cm": [2530, 3684], "bonded_neighbours_Å": {"O124": "H144 0.96, Al110 1.78, Al103 1.86", "O128": "H151 1.03, W155 1.91", "H144": "O124 0.96", "H151": "O128 1.03", "W155": "O128 1.91, Cl160 2.29, Cl159 2.36, Cl157 2.37, Cl156 2.38, Cl158 2.38", "Cl157": "W155 2.37"}, "bader_charges_e": {"O124": -1.49, "O128": -1.22, "H144": 0.61, "H151": 0.66, "W155": 2.44, "Cl157": -0.57, "sum over the atoms from the gas": -0.32}, "moments_muB": {"cell": 1.0, "W155": 0.77}, "gap_eV": {"r²SCAN+rVV10": 0.81, "HSE06-D3(BJ)": 1.86}, "dipole_e_Å": -0.55, "other_bonds_since_the_reactants": "Al100–O128 and Al109–O128 parted"}, {"state": "the saddle", "is": "a saddle", "energy_eV": -1.35, "lengths_Å": {"H144–Cl157": 2.05, "W155–O128": 1.83, "O124–H144": 0.99, "H151–O124": 1.28, "W155–Cl157": 2.43, "O128–H151": 1.19}, "angles_deg": {"O124–H144–Cl157": 148, "W155–Cl157–H144": 97, "Cl157–W155–O128": 87, "H151–O128–W155": 126}, "imaginary_wavenumber_per_cm": 725, "stiff_vibrations_per_cm": [1576, 3346], "bonded_neighbours_Å": {"O124": "H144 0.99, Al110 1.86, Al103 2.03", "O128": "H151 1.19, W155 1.83", "H144": "O124 0.99", "H151": "O128 1.19", "W155": "O128 1.83, Cl160 2.31, Cl159 2.36, Cl156 2.38, Cl158 2.42, Cl157 2.43", "Cl157": "W155 2.43"}, "bader_charges_e": {"O124": -1.42, "O128": -1.11, "H144": 0.61, "H151": 0.65, "W155": 2.44, "Cl157": -0.6}, "moments_muB": {"cell": 1.0, "W155": 0.78}, "gap_eV": {"r²SCAN+rVV10": 1.23, "HSE06-D3(BJ)": 2.29}, "dipole_e_Å": -0.92, "other_bonds_since_the_reactants": "Al100–O128 and Al109–O128 parted"}, {"state": "intermediate 1", "is": "a minimum", "energy_eV": -2.11, "lengths_Å": {"H144–Cl157": 1.89, "W155–O128": 1.8, "O124–H144": 1.01, "H151–O124": 1.02, "W155–Cl157": 2.43, "O128–H151": 2.57}, "stiff_vibrations_per_cm": [1667, 2691, 2963], "bonded_neighbours_Å": {"O124": "H144 1.01, H151 1.02, Al110 1.93, Al103 2.05", "O128": "W155 1.80, Al109 2.06", "H144": "O124 1.01", "H151": "O124 1.02", "W155": "O128 1.80, Cl160 2.34, Cl159 2.38, Cl156 2.40, Cl158 2.41, Cl157 2.43", "Cl157": "W155 2.43"}, "bader_charges_e": {"O124": -1.41, "O128": -1.14, "H144": 0.63, "H151": 0.66, "W155": 2.43, "Cl157": -0.6}, "moments_muB": {"cell": 1.0, "W155": 0.8}, "gap_eV": {"r²SCAN+rVV10": 1.59, "HSE06-D3(BJ)": 2.68}, "dipole_e_Å": -1.01, "other_bonds_since_the_reactants": "Al100–O128 parted"}, {"state": "the path's end", "is": "no minimum, but the point to which the atoms were dragged", "energy_eV": -1.71, "lengths_Å": {"H144–Cl157": 1.44, "W155–O128": 1.78, "O124–H144": 1.37, "H151–O124": 0.99, "W155–Cl157": 2.59, "O128–H151": 2.58}, "other_bonds_since_the_reactants": "Al100–O128 parted"}, {"state": "the surface after the step", "is": "a minimum", "lengths_Å": {"W155–O128": 1.72, "H151–O124": 0.97, "O128–H151": 2.47}, "stiff_vibrations_per_cm": [3683], "bonded_neighbours_Å": {"O124": "H151 0.97, Al110 1.79, Al103 1.88", "O128": "W155 1.72, Al109 2.11", "H151": "O124 0.97", "W155": "O128 1.72, Cl160 2.29, Cl159 2.31, Cl156 2.35, Cl158 2.37"}, "bader_charges_e": {"O124": -1.5, "O128": -1.04, "H151": 0.62, "W155": 2.37}, "moments_muB": {"cell": 1.0, "W155": 0.77}, "gap_eV": {"r²SCAN+rVV10": 1.72, "HSE06-D3(BJ)": 2.74}, "band_edges_from_the_vacuum_eV": {"r²SCAN+rVV10": {"highest_filled": -5.69, "lowest_empty": -3.97}, "HSE06-D3(BJ)": {"highest_filled": -6.41, "lowest_empty": -3.67}}, "dipole_e_Å": -0.16, "other_bonds_since_the_reactants": "Al100–O128 parted"}, {"state": "the leaving gas", "is": "a molecule of HCl", "lengths_Å": {"H144–Cl157": 1.28}, "stiff_vibrations_per_cm": [2971], "bonded_neighbours_Å": {"H144": "Cl157 1.28", "Cl157": "H144 1.28"}, "bader_charges_e": {"H144": 0.29, "Cl157": -0.29}, "homo_lumo_gap_eV": {"r²SCAN+rVV10": 7.77, "HSE06-D3(BJ)": 8.29}}]}, "structures": {"about": "Positions in Å of the reacting groups and the atoms that hold them, with the vacuum along +z. The slab is periodic in its plane, so two bonded atoms may be printed a cell apart. The minima and saddles are r²SCAN+rVV10's.", "the path's start": "Al103 5.41 8.30 11.40; Al109 3.63 3.02 11.68; Al110 2.72 7.78 11.73; O124 4.27 7.33 12.51; O128 3.67 4.62 13.56; H144 4.42 7.33 13.46; H151 4.53 5.02 13.15; W155 3.58 4.57 15.46; Cl156 5.78 3.67 15.48; Cl157 4.48 6.76 15.52; Cl158 1.36 5.43 15.43; Cl159 2.71 2.38 15.55; Cl160 3.60 4.62 17.75", "the saddle": "Al103 5.43 8.28 11.37; Al109 3.63 3.02 11.65; Al110 2.68 7.79 11.71; O124 4.21 7.23 12.62; O128 3.61 5.08 13.60; H144 4.31 7.58 13.53; H151 4.00 6.03 13.01; W155 3.54 4.92 15.42; Cl156 5.81 4.19 15.51; Cl157 4.21 7.24 15.55; Cl158 1.20 5.56 15.38; Cl159 2.88 2.65 15.50; Cl160 3.47 5.03 17.72", "the surface after the step": "Al103 5.41 8.30 11.40; Al109 3.62 3.05 11.72; Al110 2.75 7.77 11.74; O124 4.28 7.37 12.58; O128 3.34 4.42 13.31; H151 4.59 6.47 12.72; W155 3.36 4.51 15.03; Cl156 5.52 3.72 15.52; Cl158 1.18 5.32 15.47; Cl159 2.61 2.50 15.88; Cl160 4.10 6.54 15.78"}, "run_times": ["search for the step's paths with the learned potential PET-MAD and D3(BJ) (160 atoms): 5,649 s on 16 vCPUs (AMD EPYC).", "first guesses at the step's saddles with the learned potential PET-MAD and D3(BJ) (160 atoms): 344 s on 16 vCPUs (Intel Xeon).", "searches for saddles and their ends with a learned potential, and not DFT, 3 runs (160 atoms): 39 to 515 s each on one shared H100.", "turning groups about their bonds, with no energies: 3 s on 4 vCPUs (AMD EPYC).", "relaxations with a learned potential, and not DFT, 2 runs (158 to 160 atoms): 44 to 48 s each on one shared H100.", "checks of the proposed structures with the learned potential PET-MAD and D3(BJ), 2 runs (160 atoms): 46 to 410 s each on 8 vCPUs (AMD EPYC).", "r²SCAN+rVV10 relaxation in our DFT code, with the learned potential PET-MAD choosing the steps, 9 runs (154 to 160 atoms): 34 to 232 s each on 16 vCPUs (AMD EPYC, Intel Xeon).", "r²SCAN+rVV10 single point in our DFT code, with a search for lower electronic states, 13 runs (154 to 160 atoms): 48 to 149 s each on 16 vCPUs (AMD EPYC).", "r²SCAN+rVV10 relaxation of a molecule in our DFT code, with the learned potential PET-MAD choosing the steps, 2 runs (2 to 6 atoms): 15 to 123 s each on 8 vCPUs (AMD EPYC, Intel Xeon).", "r²SCAN+rVV10 single point of a molecule in our DFT code, with a search for lower electronic states, 2 runs (2 to 6 atoms): 20 to 49 s each on 8 vCPUs (AMD EPYC).", "r²SCAN+rVV10 search for saddles and their ends in our DFT code, with the learned potential PET-MAD choosing the steps (160 atoms): 10,590 s on 16 vCPUs (AMD EPYC).", "search for the lowest product with the learned potential PET-MAD and D3(BJ) (160 atoms): 530 s on 16 vCPUs (AMD EPYC).", "rev-vdW-DF2 single point of a molecule in our DFT code, with a search for lower electronic states, 2 runs (2 to 6 atoms): 14 to 74 s each on 8 vCPUs (AMD EPYC, Intel Xeon).", "RPBE single point of a molecule in our DFT code, with a search for lower electronic states, 2 runs (2 to 6 atoms): 8 to 43 s each on 8 vCPUs (AMD EPYC, Intel Xeon).", "HSE06-D3(BJ) single point of a molecule in our DFT code, with a search for lower electronic states (6 atoms): 13 s on one H200.", "HSE06-D3(BJ) single point of a molecule in our DFT code, with a search for lower electronic states (2 atoms): 13 s on 8 vCPUs (Intel Xeon).", "rev-vdW-DF2 single point in our DFT code, with a search for lower electronic states (154 atoms): 30 s on 16 vCPUs (AMD EPYC).", "RPBE single point in our DFT code, with a search for lower electronic states (154 atoms): 27 s on 16 vCPUs (AMD EPYC).", "HSE06-D3(BJ) single point in our DFT code, with a search for lower electronic states (154 atoms): 18 s on one H100.", "rev-vdW-DF2 single points on 4 structures in our DFT code, with a search for lower electronic states (160 atoms): 440 s on 16 vCPUs (AMD EPYC).", "RPBE single points on 4 structures in our DFT code, with a search for lower electronic states (160 atoms): 218 s on 16 vCPUs (AMD EPYC).", "HSE06-D3(BJ) single points on 4 structures in our DFT code, with a search for lower electronic states (160 atoms): 59 s on one H200.", "r²SCAN+rVV10 force constants by finite differences in our DFT code, 5 runs (154 to 160 atoms): 337 to 1,503 s each on 16 vCPUs (AMD EPYC).", "r²SCAN+rVV10 force constants by finite differences in our DFT code, 2 runs (2 to 6 atoms): 31 to 578 s each on 8 vCPUs (AMD EPYC, Intel Xeon)."]}